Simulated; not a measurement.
{"formula": "NiPSe4", "space_group": "C2/m", "property": "plasma frequency and Fermi velocity", "method": {"name": "r²SCAN+rVV10", "program": "The DFT code and BoltzTraP2 26.3.1", "known_error": "In our tests on 28 metals, its plasma frequencies missed the measured ones by 13% in the median and were mostly too high, most of all in the magnets Fe and FeSn, at 1.7 and 2.6 times the measured."}, "notes": ["BoltzTraP2 interpolated the bands from 463 irreducible k-points. The sums over the Fermi surface are at 300 K, without spin–orbit coupling. The plasma frequency is Drude's, unscreened. All electrons are taken to have one mean free path λ, which isn't calculated. Correlations that make electrons heavier are left out."], "structure": {"cell": {"a": 13.187, "b": 3.439, "c": 5.896, "beta": 114.95}, "sites": [["Ni", "2a", 0, 0, 0], ["P", "2d", 0, 0.5, 0.5], ["Se", "4i", 0.1187, 0, 0.7858], ["Se", "4i", 0.3858, 0, 0.7306]], "relaxed_in": "r²SCAN+rVV10", "starting_structure": "a calculated one from the Alexandria database"}, "values": {"plasma_frequency_eV": 2.7, "rms_fermi_velocity_1e5_m_per_s": 3.49, "resistivity_times_mean_free_path_1e-16_ohm_m2": 25.2, "lowest_plasma_frequency_eV": 1.94, "highest_plasma_frequency_eV": 3.31, "resistivity_times_mean_free_path_along_best_axis_1e-16_ohm_m2": 18.3, "resistivity_times_mean_free_path_along_worst_axis_1e-16_ohm_m2": 41.6}, "ground_state": {"method": "r²SCAN+rVV10", "program": "dft", "energy_above_hull_meV_per_atom": 66, "magnetic_order": "none"}, "notes_on_the_results": {"notes": ["The plasma frequency is 3.31 eV along b, 2.66 normal to the ab plane and 1.94 along a, with a root mean square of 2.70. On their own k-mesh, these sums have 0.46 states per eV and atom at the Fermi level.", "The resistivity times λ is 18.3 × 10⁻¹⁶ Ω m² along b, 24.8 at 3° from the normal to the ab plane and 41.6 at 3° from a, with a harmonic mean of 25.2."]}, "run_times": {"this_property": ["r²SCAN+rVV10 single point with band energies, 3 runs (6 atoms, 384 k-points): from 8 s (bands at 176 k-points) to 12 s (bands at 320 k-points) on 16 vCPUs (AMD EPYC), summing to 31 s.", "BoltzTraP2, band interpolation and Boltzmann transport, 2 runs (6 atoms, 4 bands): 3 s (176 irreducible k-points) and 4 s (463 irreducible k-points) on 4 vCPUs (AMD EPYC).", "Together these used 8.7 vCPU-minutes."]}}